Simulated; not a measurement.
{"formula": "TaFeRu2", "space_group": "Fm-3m", "property": "optical response and colour of a metal", "method": {"name": "r²SCAN", "program": "dft", "known_error": "In our tests on 21 metals, its reflectance near 633 nm missed the measured one by 4 percentage points in the median, but by 19 to 28 in copper, TiN and AuAl₂, and in an earlier test by 38 in VN."}, "notes": ["The spectrum is that of independent particles, without local fields or spin–orbit coupling. The free electrons' damping isn't calculated, but taken as 0.1 eV. The transitions between bands are smeared by 0.1 eV, and their lifetimes, which would smooth peaks and dips, are left out.", "A reflectance is a flat surface's at normal incidence, and the colour is that of its mirror reflection in daylight. They and ε are means over polarisations. The film is free-standing and has that mean ε, and the sunlight is AM1.5G. The sphere is far smaller than the wavelength, and a value for a range is a mean over photon energy. The dip is the lowest clear local minimum from 390 to 750 nm, and its place is only rough.", "These are the figures of the magnetic order that is given, and can change much with that order. The plasma energy and colour can be far off if the moments are false.", "The lowest plasmon is taken as the first energy at which ε₁ rises through zero with an ε₂ under 2, or under 5 if that zero is sharp. The strongest peak of energy loss can lie far higher. Over 8 eV ε₁ often grazes zero, so the plasmon can be many eV wide, and another zero could have counted. Its energy hasn't been tested against measurement.", "The remaining notes are on the crystal's structure and ground state.", "The magnetic orders were compared without spin–orbit coupling, which is strong on Ru, and can change which is lowest.", "r²SCAN can give a metal moments that are too large, or that the real one lacks, and can choose the wrong order."], "values": {"unscreened_plasma_energy_of_free_electrons_eV": 3.93, "lowest_plasmon_eV": 16.1, "interband_onset_eV": null, "reflectance_percent": {"450 nm": 55, "550 nm": 50, "633 nm": 56, "650 nm": 57}, "permittivity_at_633_nm": {"ε1": 4.4, "ε2": 26}, "dip_in_reflectance": {"wavelength_nm": 540, "reflectance_percent": 49}, "interband_ε2": {"0.5 eV": 30, "0.75 eV": 34, "1 eV": 28, "1.25 eV": 28, "1.5 eV": 42, "2 eV": 25, "3 eV": 29, "5 eV": 15}, "colour_CIELAB": {"L*": 77, "a*": 5, "b*": -4, "C*": 6}, "sunlight_absorbed_by_an_opaque_piece_percent": 43, "daylight_through_a_10_nm_film_percent": 19, "absorption_of_a_small_sphere_in_water_um2_per_um3": {"400 to 700 nm": 8.1, "700 to 1350 nm": 3.0}, "mean_interband_ε2_from_800_to_2500_nm": 31}, "structure": {"cell": {"a": 6.149}, "sites": [["Ta", "4a", 0, 0, 0], ["Fe", "4b", 0.5, 0.5, 0.5], ["Ru", "8c", 0.25, 0.25, 0.25]], "relaxed_in": "r²SCAN", "starting_structure": "a calculated one from the Open Quantum Materials Database"}, "ground_state": {"method": "r²SCAN", "program": "dft", "energy_above_hull_meV_per_atom": 0, "magnetic_order": "ferromagnetic"}, "notes_on_the_results": {"notes": ["The mean ε₁ first rises through zero at 0.58 eV, but with an ε₂ of 38 that is too damped to count as a plasmon. The lowest zero that is sharp, or has little loss, is the plasmon at 16.10 eV.", "Up to 8 eV, the mean ε₂ of the transitions between bands has local peaks of 44 at 1.6 eV, 30 at 3.2 eV and 23 at 4.0 eV. It is already over 1 at 0.3 eV, the lowest energy that is looked at, so no onset is given. A clear window, in which it stays under 1 just above the plasmon, is looked for only where the plasmon lies under 5 eV.", "Between 0.5 and 5 eV, a small sphere of it in water absorbs with its most prominent peak at 3.76 eV, where its cross-section for each volume is 22 μm² per μm³ and ε is −0.40 + 18i. By 5 eV that cross-section has risen further, to 32. The sphere's plasmon needs ε₁ near −3.5 and a small ε₂."]}, "run_times": {"this_property": ["r²SCAN single point with independent-particle optics (4 atoms, 15×15×15 k-mesh, 72 bands, k·p interpolation between the k-points, spin-polarised): 68 s on 4 vCPUs (AMD EPYC)."]}}